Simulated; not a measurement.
{"formula": "Bi2Ge3O9", "space_group": "P6_3/m", "property": "the elastic constants, and the bulk, shear and Young's moduli", "method": {"name": "small strains, starting from the crystal as relaxed in RPBE", "program": "our DFT code", "run_in": "RPBE", "as_run": ["Our DFT code strained the relaxed crystal, in RPBE."], "in_general": "The cell is strained slightly along each independent direction, its atoms are relaxed, and the elastic constants are read from the stresses, in the ground state's own method and magnetic order. The moduli are Hill's means for a dense polycrystal at 0 K. They say how a perfect crystal gives at first, and nothing of when it yields or breaks. Our DFT code, VASP or ABINIT gives the forces and stresses, and our own scripts fit the constants to them. Outside our DFT code they also relax the atoms, and they correct VASP's stress for its cutoff."}, "notes": ["Our DFT code strained the relaxed crystal, in RPBE."], "structure": {"cell": {"a": 7.276, "c": 10.46}, "sites": [["Bi", "4f", "1/3", "2/3", 0.0036], ["Ge", "6h", 0.2831, 0.0673, 0.25], ["O", "6h", 0.0611, 0.8004, 0.25], ["O", "12i", 0.0771, 0.6549, 0.6086]], "relaxed_in": "RPBE", "starting_structure": "a measured one from the Crystallography Open Database"}, "values": {"bulk_modulus_in_GPa": 21, "shear_modulus_in_GPa": 22, "Young's_modulus_in_GPa": 48}, "notes_on_the_results": {"notes": ["Elastic constants in GPa (atoms relaxed under strains of about 1%, x along a and y in the plane of a and b): C₁₁ = 62.7, C₁₂ = −0.6, C₁₃ = 7.2, C₃₃ = 41.1, C₄₄ = 15.5.", "A polycrystal, by Hill's mean: bulk modulus 21.4 GPa, shear modulus 21.5 GPa, Young's modulus 48.4 GPa, Poisson's ratio 0.12."]}, "run_times": {"this_calculation": ["Our DFT code, RPBE relaxation in a fixed cell for the elastic constants, 5 runs (28 atoms, 48 k-points): from 4 s (1 step) to 51 s (5 steps) on 16 vCPUs, summing to 2.0 min."]}}